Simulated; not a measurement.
{"formula": "RbMg4Tl5", "space_group": "P4/mmm", "property": "relaxed structure and formation energy", "method": {"name": "r²SCAN", "program": "our DFT code", "known_error": "On alloys and other crystals with few anions or none in our tests, it missed measured formation enthalpies by 0.05 eV per atom and volumes by 1.5% on average. Its competing phases and elements may have used any of our builds. Put on one zero, their energies agreed within 0.13 meV per atom in nine of ten, but about one magnetic run in fifty ended in another state."}, "notes": ["A learned potential took the relaxation's first steps, and DFT finished it. No distortion of lower symmetry was looked for, except any that an order of spins or orbitals brings, so the crystal may be unstable against one.", "The values with spin–orbit coupling rest on a further run, with no atom moved. All the others leave it out. In our tests on six compounds, our DFT code and VASP differed by 0.01 eV per atom on average in the coupling's effect on the formation energy.", "The hull is built from a list of measured and predicted phases of these elements, in the same method. Most of those were relaxed by a learned potential and then loosely by DFT, which in a few left the potential's cell as it was.", "Without spin–orbit coupling, which lowers free atoms of Tl, Pb, Bi and Po, the cohesive energy is too high.", "The states at the Fermi level are averaged over about 0.1 eV.", "A label such as Mg1 counts that element's sites, in the structure's order.", "The formation energy is relative to bcc Rb, hcp Mg and hcp Tl.", "Our list of phases has no other structure of this formula, so none was compared."], "values": {"formation_energy_eV_per_atom": -0.068, "energy_above_hull_meV_per_atom": 23, "cohesive_energy_eV_per_atom": 1.87, "band_gap_eV": 0.0, "states_at_fermi_level_per_eV_per_atom": 0.34, "unenhanced_sommerfeld_coefficient_mJ_per_K2_per_mol_of_atoms": 0.8, "density_g_per_cm3": 7.49, "volume_Å3_per_atom": 26.7, "magnetic_order": "none", "formation_energy_with_spin_orbit_eV_per_atom": -0.102, "band_gap_with_spin_orbit_eV": 0.0, "states_at_fermi_level_with_spin_orbit_per_eV_per_atom": 0.34, "dimensions_of_bonding": 3, "is_polar": false, "nearest_neighbours_Å": {"Mg–Tl": 3.15, "Rb–Rb": 3.73}, "neighbours": {"Rb": "4 Rb at 3.73 Å and 8 Tl at 3.76 Å [cuboctahedron]", "Mg1": "8 Tl at 3.15 Å and 1 Mg at 3.47 Å", "Mg2": "8 Tl at 3.16 Å and 2 Mg at 3.47 Å", "Tl1": "8 Mg at 3.16 Å and 6 Tl (2 at 3.48 and 4 at 3.73 Å)", "Tl2": "4 Mg at 3.15 Å, 5 Tl (1 at 3.45 and 4 at 3.73 Å) and 4 Rb at 3.76 Å", "Tl3": "8 Mg (4 at 3.15 and 4 at 3.16 Å) and 2 Tl at 3.45 and 3.48 Å"}, "lowest_mixture_of_other_formulas": [{"formula": "Mg2Tl", "space_group": "P-62m", "share_of_atoms": 0.54, "formation_energy_eV_per_atom": -0.06, "structure_is_from": "the Materials Project"}, {"formula": "Rb5Mg2Tl11", "space_group": "Amm2", "share_of_atoms": 0.36, "formation_energy_eV_per_atom": -0.162, "structure_is_by_analogy": true}, {"formula": "Tl", "share_of_atoms": 0.1}], "energy_above_that_mixture_meV_per_atom": 23}, "structure": {"cell": {"a": 3.729, "c": 19.201}, "sites": [["Rb", "1a", 0, 0, 0], ["Mg", "2g", 0, 0, 0.2291], ["Mg", "2g", 0, 0, 0.4096], ["Tl", "1d", 0.5, 0.5, 0.5], ["Tl", "2h", 0.5, 0.5, 0.1394], ["Tl", "2h", 0.5, 0.5, 0.319]], "relaxed_in": "r²SCAN", "before_relaxation": {"source": "a calculated one from the Alexandria database", "space_group": "P4/mmm", "cell": {"a": 3.724, "c": 19.86}, "sites": [["Rb", "1a", 0, 0, 0], ["Mg", "2g", 0, 0, 0.2287], ["Mg", "2g", 0, 0, 0.4088], ["Tl", "1d", 0.5, 0.5, 0.5], ["Tl", "2h", 0.5, 0.5, 0.1388], ["Tl", "2h", 0.5, 0.5, 0.3181]]}}, "notes_on_the_results": {"notes": ["The relaxed crystal is itself among the listed phases, one from Alexandria.", "No moments survive from a start with parallel spins."]}, "run_times": {"relaxation_and_ground_state": ["The learned potential PET-MAD, first guess at the structure, which DFT may not use (10 atoms): 10 s on 4 vCPUs (AMD EPYC).", "Our DFT code, r²SCAN single point, 4 runs (10 atoms): from 7 s (128 k-points, light settings) to 13 s (507 k-points) on 4 vCPUs (AMD EPYC), summing to 38 s.", "Our DFT code, r²SCAN relaxation, 2 runs (10 atoms): 5 s (144 k-points, 6 steps) and 8 s (507 k-points, 5 steps) on 16 vCPUs (AMD EPYC).", "Our DFT code, r²SCAN single point with band energies (10 atoms, 162 k-points, bands at 100 k-points): 13 s on 16 vCPUs (Intel Xeon).", "Our DFT code, r²SCAN single point with density of states (10 atoms, 98 k-points, 784-point k-mesh for the density of states): 16 s on 4 vCPUs (AMD EPYC).", "Our DFT code, r²SCAN+SOC single point with density of states (10 atoms, 98 k-points, 784-point k-mesh for the density of states): 13 s on 16 vCPUs (Intel Xeon).", "Together these used 15 vCPU-minutes."]}}